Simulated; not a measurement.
{"formula": "Sr4PtAg", "space_group": "P4/mmm", "property": "relaxed structure and formation energy", "method": {"name": "r²SCAN", "program": "our DFT code", "known_error": "On alloys and other crystals with few anions or none in our tests, it missed measured formation enthalpies by 0.05 eV per atom and volumes by 1.5% on average. Its competing phases and elements may have used any of our builds. Put on one zero, their energies agreed within 0.13 meV per atom in nine of ten, but about one magnetic run in fifty ended in another state."}, "notes": ["A learned potential took the relaxation's first steps, and DFT finished it. No distortion of lower symmetry was looked for, except any that an order of spins or orbitals brings, so the crystal may be unstable against one.", "The values with spin–orbit coupling rest on a further run, with no atom moved. All the others leave it out. In our tests on six compounds, our DFT code and VASP differed by 0.01 eV per atom on average in the coupling's effect on the formation energy.", "The hull is built from a list of measured and predicted phases of these elements, in the same method. Most of those were relaxed by a learned potential and then loosely by DFT, which in a few left the potential's cell as it was.", "In our tests the cohesive energies of 22 transition metals missed by 0.4 eV per atom on average, and a compound carries its elements' errors in proportion.", "The states at the Fermi level are averaged over about 0.1 eV.", "The formation energy is relative to fcc Sr (ferromagnetic in r²SCAN, unlike the real metal; the moments lower that metal by about 8 meV per Sr atom), fcc Pt and fcc Ag.", "Our list of phases has no other structure of this formula, so none was compared."], "values": {"formation_energy_eV_per_atom": -0.401, "energy_above_hull_meV_per_atom": 76, "cohesive_energy_eV_per_atom": 3.02, "band_gap_eV": 0.0, "states_at_fermi_level_per_eV_per_atom": 0.58, "unenhanced_sommerfeld_coefficient_mJ_per_K2_per_mol_of_atoms": 1.36, "density_g_per_cm3": 4.99, "volume_Å3_per_atom": 36.24, "magnetic_order": "none", "formation_energy_with_spin_orbit_eV_per_atom": -0.383, "band_gap_with_spin_orbit_eV": 0.0, "states_at_fermi_level_with_spin_orbit_per_eV_per_atom": 0.6, "dimensions_of_bonding": 3, "is_polar": false, "nearest_neighbours_Å": {"Sr–Pt": 3.23, "Sr–Ag": 3.34}, "neighbours": {"Sr": "2 Pt at 3.23 Å, 2 Ag at 3.34 Å and 6 Sr (1 at 3.62, 4 at 3.78 and 1 at 4.00 Å)", "Pt": "8 Sr at 3.23 Å [cube]", "Ag": "8 Sr at 3.34 Å [cube]"}, "lowest_mixture_of_other_formulas": [{"formula": "Sr3Pt", "space_group": "P6_322", "share_of_atoms": 0.667, "formation_energy_eV_per_atom": -0.571, "structure_is_from": "OQMD"}, {"formula": "SrAg", "space_group": "Pnma", "share_of_atoms": 0.333, "formation_energy_eV_per_atom": -0.289, "structure_is_from": "the Materials Project"}], "energy_above_that_mixture_meV_per_atom": 76}, "structure": {"cell": {"a": 5.342, "c": 7.621}, "sites": [["Sr", "4i", 0, 0.5, 0.2376], ["Pt", "1a", 0, 0, 0], ["Ag", "1d", 0.5, 0.5, 0.5]], "relaxed_in": "r²SCAN", "before_relaxation": {"source": "a calculated one from the Alexandria database", "space_group": "P4/mmm", "cell": {"a": 5.373, "c": 7.678}, "sites": [["Sr", "4i", 0, 0.5, 0.2375], ["Pt", "1a", 0, 0, 0], ["Ag", "1d", 0.5, 0.5, 0.5]]}}, "notes_on_the_results": {"notes": ["No lower state came from starting with parallel spins."]}, "run_times": {"relaxation_and_ground_state": ["The learned potential PET-MAD, first guess at the structure, which DFT may not use (6 atoms): 14 s on 4 vCPUs (AMD EPYC).", "Our DFT code, r²SCAN single point, 4 runs (6 atoms): from 9 s (150 k-points, light settings) to 19 s (150 k-points, spin-polarised, light settings) on 4 vCPUs (Intel Xeon), summing to 61 s.", "Our DFT code, r²SCAN relaxation (6 atoms, 245 k-points, 5 steps): 26 s on 4 vCPUs (Intel Xeon).", "Our DFT code, r²SCAN relaxation (6 atoms, 392 k-points, 4 steps): 20 s on 16 vCPUs (Intel Xeon).", "Our DFT code, r²SCAN single point with band energies (6 atoms, 216 k-points, bands at 100 k-points): 31 s on 4 vCPUs (Intel Xeon).", "Our DFT code, r²SCAN single point with density of states (6 atoms, 108 k-points, 864-point k-mesh for the density of states): 12 s on 4 vCPUs (Intel Xeon).", "Our DFT code, r²SCAN+SOC single point with density of states (6 atoms, 108 k-points, 864-point k-mesh for the density of states): 20 s on 16 vCPUs (Intel Xeon).", "Together these used 20 vCPU-minutes."]}}